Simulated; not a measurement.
{"formula": "Li2CuInF8", "space_group": "Cmmm", "property": "relaxed structure and formation energy", "method": {"name": "r²SCAN", "program": "dft", "known_error": "On oxides and halides in our tests, it missed measured formation enthalpies by 0.07 eV per atom and volumes by 1% on average. Its competing phases and elements may have used any of our builds. Put on one zero, their energies agreed within 0.13 meV per atom in nine of ten, but about one magnetic run in fifty ended in another state."}, "notes": ["A learned potential took the relaxation's first steps, and DFT finished it. No distortion of lower symmetry was looked for, except any that an order of spins or orbitals brings, so the crystal may be unstable against one.", "The hull is built from a list of measured and predicted phases of these elements, in the same method. Most of those were relaxed by a learned potential and then loosely by DFT, which in a few left the potential's cell as it was.", "In our tests the cohesive energies of 22 transition metals missed by 0.4 eV per atom on average, and a compound carries its elements' errors in proportion.", "A label such as F1 counts that element's sites, in the structure's order.", "The formation energy is relative to bcc Li, fcc Cu, tetragonal In and F₂ molecules.", "Our list of phases has no other structure of this formula, so none was compared.", "Its gap is called direct or indirect in the zone of the magnetic cell, which is twice as large as the crystal's primitive cell and folds its bands.", "r²SCAN can choose the wrong magnetic order, or give one to a crystal that really has none."], "caution": "Some of these results are doubtful; see the notes after them.", "structure": {"cell": {"a": 6.475, "b": 6.635, "c": 6.235}, "sites": [["Li", "4k", 0, 0, 0.2363], ["Cu", "2b", 0.5, 0, 0], ["In", "2c", 0.5, 0, 0.5], ["F", "4g", 0.2117, 0, 0], ["F", "4h", 0.1896, 0, 0.5], ["F", "8n", 0, 0.3067, 0.228]], "relaxed_in": "r²SCAN", "before_relaxation": {"source": "a calculated one from the Alexandria database", "space_group": "Cmmm", "cell": {"a": 6.576, "b": 6.861, "c": 6.331}, "sites": [["Li", "4k", 0, 0, 0.2374], ["Cu", "2b", 0.5, 0, 0], ["In", "2c", 0.5, 0, 0.5], ["F", "4g", 0.2099, 0, 0], ["F", "4h", 0.1899, 0, 0.5], ["F", "8n", 0, 0.309, 0.2296]]}}, "values": {"formation_energy_eV_per_atom": -2.542, "energy_above_hull_meV_per_atom": 30, "cohesive_energy_eV_per_atom": 3.91, "band_gap_eV": 1.65, "gap_is_direct": false, "least_direct_gap_eV": 1.67, "density_g_per_cm3": 4.27, "volume_Å3_per_atom": 11.16, "magnetic_order": "antiferromagnetic", "kind_of_order_is_decided_in_this_method": true, "net_moment_μB_per_formula_unit": 0.0, "dimensions_of_bonding": 3, "is_polar": false, "nearest_neighbours_Å": {"Cu–F": 1.87, "In–F": 2.01, "Li–F": 2.01}, "neighbours": {"Li": "6 F (2 at 2.01, 2 at 2.04 and 2 at 2.05 Å) [LiF₆ octahedron, angles 74 to 100°]", "Cu": "6 F (2 at 1.87 and 4 at 1.91 Å) [CuF₆ octahedron, angles 84 to 96°]", "In": "6 F (2 at 2.01 and 4 at 2.13 Å) [InF₆ octahedron, angles 74 to 106°]", "F1": "1 Cu at 1.87 Å and 2 Li at 2.01 Å", "F2": "1 In at 2.01 Å and 2 Li at 2.05 Å", "F3": "1 Cu at 1.91 Å, 1 Li at 2.04 Å and 1 In at 2.13 Å"}, "shortest_distances_of_other_pairs_Å": {"Li–Li": 2.95, "Cu–In": 3.12, "Li–Cu": 3.56, "Li–In": 3.63}, "lowest_mixture_of_other_formulas": [{"formula": "LiCuF4", "space_group": "P2_1/c", "share_of_atoms": 0.5, "formation_energy_eV_per_atom": -2.191, "structure_is_from": "the Materials Project"}, {"formula": "LiInF4", "space_group": "I4_1/a", "share_of_atoms": 0.5, "formation_energy_eV_per_atom": -2.953, "structure_is_from": "our own calculations"}], "energy_above_that_mixture_meV_per_atom": 30}, "notes_on_the_results": {"notes": ["Through its 6 F, Li shares edges with 2 Li, and corners with 4 Cu and 4 In. Through its 6 F, Cu shares edges with 2 In, and corners with 8 Li. Through its 6 F, In shares edges with 2 Cu, and corners with 8 Li.", "Without a U, the gap in r²SCAN of a compound with moments on an open d shell can be several times too narrow."]}, "run_times": {"relaxation_and_ground_state": ["The learned potential PET-MAD, first guess at the structure, which DFT may not use (12 atoms): 12 s on 4 vCPUs (AMD EPYC).", "r²SCAN single point, 10 runs: from 6 s (12 atoms, 72 k-points, light settings) to 23 s (12 atoms, 300 k-points, spin-polarised) on 4 vCPUs (Intel Xeon), summing to 2.2 min.", "r²SCAN single point (24 atoms, 150 k-points, spin-polarised): 9 s on 16 vCPUs (AMD EPYC).", "r²SCAN relaxation (12 atoms, 150 k-points, spin-polarised, 7 steps): 11 s on 16 vCPUs (Intel Xeon).", "r²SCAN single point with band energies, 3 runs (24 atoms, 150 k-points, spin-polarised): from 14 s (bands at 17 k-points) to 31 s (bands at 96 k-points) on 16 vCPUs (Intel Xeon), summing to 72 s.", "Together these used 34 vCPU-minutes."]}}